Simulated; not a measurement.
{"formula": "ScZrIrAg", "space_group": "F-43m", "property": "Mössbauer parameters", "of": {"nucleus": "193Ir"}, "method": {"name": "r²SCAN", "program": "dft", "known_error": "In our tests its isomer shifts missed 7 measured ones by 0.12 mm/s on average, of a range of 2.5, but none was in an alloy."}, "notes": ["The parameters are for atoms at rest. They are calculated with harder PAW data than usual. Velocities are for the γ ray of 73 keV.", "The isomer shift is against Ir metal, from the density at the nucleus by a straight line that is fitted to the measured shifts of 7 sites. So few sites make the known error itself unsure, and five of them are complex ions, which we calculated in salts of our own choice.", "The values leave out spin–orbit coupling."], "structure": {"cell": {"a": 6.656}, "sites": [["Sc", "4a", 0, 0, 0], ["Zr", "4b", 0.5, 0.5, 0.5], ["Ir", "4c", 0.25, 0.25, 0.25], ["Ag", "4d", 0.75, 0.75, 0.75]], "relaxed_in": "r²SCAN", "starting_structure": "a calculated one from the Alexandria database"}, "values": {"sites": {"Ir": {"isomer_shift_mm_per_s": 1.89, "quadrupole_splitting_mm_per_s": 0}}}, "ground_state": {"method": "r²SCAN", "program": "dft", "energy_above_hull_meV_per_atom": 96, "magnetic_order": "none"}, "notes_on_the_results": {"notes": ["By Löwdin's projections, Ir's d orbitals hold 8.07 electrons. These counts move charge from anions to cations, so they compare only between sites with like neighbours, and to about 0.03 electron."]}, "run_times": {"this_property": ["r²SCAN single point with electric field gradients, 2 runs (4 atoms, 800 eV cutoff): 25 s (17×17×17 k-mesh) and 64 s (24×24×24 k-mesh) on 4 vCPUs (AMD EPYC).", "r²SCAN single point (4 atoms, 14×14×14 k-mesh): 29 s on 4 vCPUs (Intel Xeon).", "Together these used 7.9 vCPU-minutes."]}}